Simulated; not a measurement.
{"formula": "Ge2O3(SO4)", "space_group": "Pmn2_1", "property": "infrared spectrum", "method": {"name": "r²SCAN+rVV10, from the harmonic vibrations at Γ and the Born charges, with the response to a field in r²SCAN", "program": "dft", "known_error": "In our tests of r²SCAN on 200 measured infrared and Raman lines of 41 crystals, half of the frequencies were within 1.6% and nine in ten within 7%, soft ones worst, but no intensity was compared with a measurement."}, "notes": ["By symmetry, the optical modes are 13A2, seen in Raman spectra alone; and 16A1 + 12B1 + 16B2, seen in both Raman and infrared spectra.", "Only a few kinds of bond are examined in naming a mode's motion, so it may also stretch others.", "The lines are at their harmonic, transverse frequencies. Stability away from Γ wasn't calculated. Intensities are areas, averaged over directions and for a mole of the formula as it's written. A relative one has the largest as 100, and is null where symmetry forbids the line. Brackets give the direction of the field that is absorbed. Only the main shares of the kinetic energy are given.", "The remaining notes are on the crystal's structure and ground state.", "The gap in r²SCAN+rVV10 is typically 20 to 30% too narrow, by our tests."], "caution": "Some of these results are doubtful; see the notes after them.", "structure": {"cell": {"a": 9.818, "b": 5.628, "c": 5.082}, "sites": [["Ge", "4b", 0.1564, 0.0608, 0], ["S", "2a", 0, 0.3915, 0.3102], ["O", "2a", 0, 0.193, 0.4874], ["O", "2a", 0, 0.6265, 0.4088], ["O", "2a", 0, 0.9258, 0.9419], ["O", "4b", 0.1246, 0.36, 0.1179], ["O", "4b", 0.2436, 0.8901, 0.2272]], "relaxed_in": "r²SCAN+rVV10", "starting_structure": "a calculated one from the Open Quantum Materials Database"}, "values": {"infrared_active_lines": 44, "strongest_line_cm-1": 850, "its_intensity_km_per_mol": 991, "total_intensity_km_per_mol": 5394, "highest_polar_longitudinal_frequency_cm-1": 1437, "lines": [{"frequency_cm-1": 65, "symmetry": "B1 (∥ a)", "relative_intensity": 0, "raman_active": true, "kinetic_energy": "Ge 52%, O 43%"}, {"frequency_cm-1": 66, "symmetry": "A2", "relative_intensity": null, "raman_active": true, "kinetic_energy": "Ge 53%, O 43%"}, {"frequency_cm-1": 80, "symmetry": "A1 (∥ c)", "relative_intensity": 0, "raman_active": true, "kinetic_energy": "O 57%, S 21%, Ge 21%", "motion": "shifts SO₄ groups"}, {"frequency_cm-1": 101, "symmetry": "A2", "relative_intensity": null, "raman_active": true, "kinetic_energy": "O 83%, Ge 16%", "motion": "turns SO₄ groups"}, {"frequency_cm-1": 106, "symmetry": "B2 (∥ b)", "relative_intensity": 0, "raman_active": true, "kinetic_energy": "O 74%, S 18%"}, {"frequency_cm-1": 115, "symmetry": "B2 (∥ b)", "relative_intensity": 0, "raman_active": true, "kinetic_energy": "O 79%, S 19%", "motion": "shifts SO₄ groups"}, {"frequency_cm-1": 119, "symmetry": "A1 (∥ c)", "relative_intensity": 2, "raman_active": true, "kinetic_energy": "O 72%, Ge 26%", "motion": "turns SO₄ groups"}, {"frequency_cm-1": 139, "symmetry": "A2", "relative_intensity": null, "raman_active": true, "kinetic_energy": "O 61%, S 23%, Ge 15%", "motion": "shifts SO₄ groups"}, {"frequency_cm-1": 141, "symmetry": "A1 (∥ c)", "relative_intensity": 2, "raman_active": true, "kinetic_energy": "O 53%, Ge 33%"}, {"frequency_cm-1": 143, "symmetry": "B1 (∥ a)", "relative_intensity": 2, "raman_active": true, "kinetic_energy": "O 83%", "motion": "turns SO₄ groups"}, {"frequency_cm-1": 149, "symmetry": "A2", "relative_intensity": null, "raman_active": true, "kinetic_energy": "Ge 72%, O 25%"}, {"frequency_cm-1": 159, "symmetry": "A1 (∥ c)", "relative_intensity": 5, "raman_active": true, "kinetic_energy": "O 86%"}, {"frequency_cm-1": 203, "symmetry": "B1 (∥ a)", "relative_intensity": 10, "raman_active": true, "kinetic_energy": "O 54%, Ge 36%"}, {"frequency_cm-1": 215, "symmetry": "A2", "relative_intensity": null, "raman_active": true, "kinetic_energy": "O 77%, Ge 22%"}, {"frequency_cm-1": 223, "symmetry": "B2 (∥ b)", "relative_intensity": 0, "raman_active": true, "kinetic_energy": "Ge 55%, O 44%"}, {"frequency_cm-1": 241, "symmetry": "B1 (∥ a)", "relative_intensity": 0, "raman_active": true, "kinetic_energy": "O 68%, Ge 32%"}, {"frequency_cm-1": 242, "symmetry": "B2 (∥ b)", "relative_intensity": 2, "raman_active": true, "kinetic_energy": "O 55%, Ge 41%"}, {"frequency_cm-1": 258, "symmetry": "A2", "relative_intensity": null, "raman_active": true, "kinetic_energy": "O 56%, Ge 41%"}, {"frequency_cm-1": 260, "symmetry": "A1 (∥ c)", "relative_intensity": 7, "raman_active": true, "kinetic_energy": "O 67%, Ge 32%"}, {"frequency_cm-1": 275, "symmetry": "B2 (∥ b)", "relative_intensity": 0, "raman_active": true, "kinetic_energy": "O 96%"}, {"frequency_cm-1": 291, "symmetry": "A1 (∥ c)", "relative_intensity": 9, "raman_active": true, "kinetic_energy": "O 79%, Ge 18%"}, {"frequency_cm-1": 294, "symmetry": "B1 (∥ a)", "relative_intensity": 16, "raman_active": true, "kinetic_energy": "O 92%"}, {"frequency_cm-1": 295, "symmetry": "A2", "relative_intensity": null, "raman_active": true, "kinetic_energy": "O 83%, Ge 17%"}, {"frequency_cm-1": 309, "symmetry": "B1 (∥ a)", "relative_intensity": 5, "raman_active": true, "kinetic_energy": "O 60%, Ge 38%"}, {"frequency_cm-1": 330, "symmetry": "B2 (∥ b)", "relative_intensity": 0, "raman_active": true, "kinetic_energy": "O 84%"}, {"frequency_cm-1": 369, "symmetry": "A1 (∥ c)", "relative_intensity": 0, "raman_active": true, "kinetic_energy": "O 74%, S 17%"}, {"frequency_cm-1": 383, "symmetry": "B2 (∥ b)", "relative_intensity": 3, "raman_active": true, "kinetic_energy": "O 60%, Ge 29%"}, {"frequency_cm-1": 441, "symmetry": "A1 (∥ c)", "relative_intensity": 0, "raman_active": true, "kinetic_energy": "O 88%", "motion": "bends SO₄ groups"}, {"frequency_cm-1": 449, "symmetry": "B2 (∥ b)", "relative_intensity": 0, "raman_active": true, "kinetic_energy": "O 85%", "motion": "bends SO₄ groups"}, {"frequency_cm-1": 450, "symmetry": "A2", "relative_intensity": null, "raman_active": true, "kinetic_energy": "O 69%, Ge 31%"}, {"frequency_cm-1": 459, "symmetry": "A1 (∥ c)", "relative_intensity": 9, "raman_active": true, "kinetic_energy": "O 65%, Ge 31%"}, {"frequency_cm-1": 527, "symmetry": "B2 (∥ b)", "relative_intensity": 2, "raman_active": true, "kinetic_energy": "O 55%, Ge 44%"}, {"frequency_cm-1": 532, "symmetry": "B1 (∥ a)", "relative_intensity": 0, "raman_active": true, "kinetic_energy": "O 50%, Ge 49%"}, {"frequency_cm-1": 535, "symmetry": "B1 (∥ a)", "relative_intensity": 4, "raman_active": true, "kinetic_energy": "O 85%", "motion": "bends SO₄ groups"}, {"frequency_cm-1": 538, "symmetry": "A2", "relative_intensity": null, "raman_active": true, "kinetic_energy": "O 88%", "motion": "bends SO₄ groups"}, {"frequency_cm-1": 568, "symmetry": "B2 (∥ b)", "relative_intensity": 18, "raman_active": true, "kinetic_energy": "O 65%, Ge 25%"}, {"frequency_cm-1": 579, "symmetry": "A1 (∥ c)", "relative_intensity": 4, "raman_active": true, "kinetic_energy": "O 58%, Ge 25%, S 17%"}, {"frequency_cm-1": 583, "symmetry": "A1 (∥ c)", "relative_intensity": 0, "raman_active": true, "kinetic_energy": "O 72%, Ge 18%"}, {"frequency_cm-1": 585, "symmetry": "B2 (∥ b)", "relative_intensity": 3, "raman_active": true, "kinetic_energy": "O 73%, S 18%", "motion": "bends SO₄ groups"}, {"frequency_cm-1": 680, "symmetry": "B1 (∥ a)", "relative_intensity": 0, "raman_active": true, "kinetic_energy": "O 78%", "motion": "bends SO₄ groups"}, {"frequency_cm-1": 683, "symmetry": "A2", "relative_intensity": null, "raman_active": true, "kinetic_energy": "O 79%", "motion": "bends SO₄ groups"}, {"frequency_cm-1": 684, "symmetry": "B2 (∥ b)", "relative_intensity": 17, "raman_active": true, "kinetic_energy": "O 85%", "motion": "bends SO₄ groups"}, {"frequency_cm-1": 685, "symmetry": "A1 (∥ c)", "relative_intensity": 1, "raman_active": true, "kinetic_energy": "O 85%", "motion": "bends SO₄ groups"}, {"frequency_cm-1": 792, "symmetry": "B1 (∥ a)", "relative_intensity": 81, "raman_active": true, "kinetic_energy": "O 65%, S 35%", "motion": "stretches S–O antisymmetrically"}, {"frequency_cm-1": 812, "symmetry": "A2", "relative_intensity": null, "raman_active": true, "kinetic_energy": "O 71%, S 26%", "motion": "stretches S–O antisymmetrically"}, {"frequency_cm-1": 850, "symmetry": "B1 (∥ a)", "relative_intensity": 100, "raman_active": true, "kinetic_energy": "O 88%", "motion": "stretches Ge–O"}, {"frequency_cm-1": 857, "symmetry": "A1 (∥ c)", "relative_intensity": 55, "raman_active": true, "kinetic_energy": "O 87%", "motion": "stretches S–O"}, {"frequency_cm-1": 860, "symmetry": "B2 (∥ b)", "relative_intensity": 18, "raman_active": true, "kinetic_energy": "O 86%", "motion": "stretches S–O"}, {"frequency_cm-1": 908, "symmetry": "A1 (∥ c)", "relative_intensity": 69, "raman_active": true, "kinetic_energy": "O 89%", "motion": "stretches Ge–O"}, {"frequency_cm-1": 912, "symmetry": "A2", "relative_intensity": null, "raman_active": true, "kinetic_energy": "O 89%", "motion": "stretches Ge–O"}, {"frequency_cm-1": 959, "symmetry": "A2", "relative_intensity": null, "raman_active": true, "kinetic_energy": "O 77%", "motion": "stretches Ge–O"}, {"frequency_cm-1": 996, "symmetry": "B1 (∥ a)", "relative_intensity": 4, "raman_active": true, "kinetic_energy": "O 94%", "motion": "stretches Ge–O"}, {"frequency_cm-1": 1014, "symmetry": "B2 (∥ b)", "relative_intensity": 3, "raman_active": true, "kinetic_energy": "O 92%", "motion": "stretches Ge–O"}, {"frequency_cm-1": 1190, "symmetry": "A1 (∥ c)", "relative_intensity": 35, "raman_active": true, "kinetic_energy": "O 74%, S 26%", "motion": "stretches S–O antisymmetrically"}, {"frequency_cm-1": 1192, "symmetry": "B2 (∥ b)", "relative_intensity": 0, "raman_active": true, "kinetic_energy": "O 73%, S 27%", "motion": "stretches S–O antisymmetrically"}, {"frequency_cm-1": 1407, "symmetry": "A1 (∥ c)", "relative_intensity": 0, "raman_active": true, "kinetic_energy": "O 54%, S 46%", "motion": "stretches S–O antisymmetrically"}, {"frequency_cm-1": 1408, "symmetry": "B2 (∥ b)", "relative_intensity": 54, "raman_active": true, "kinetic_energy": "O 54%, S 46%", "motion": "stretches S–O antisymmetrically"}]}, "ground_state": {"method": "r²SCAN+rVV10", "program": "dft", "energy_above_hull_meV_per_atom": 106, "magnetic_order": "none"}, "notes_on_the_results": {"notes": ["The second strongest line, at 792 cm⁻¹, is 81% as strong as the strongest, so a small error could make them change places.", "The Born charges, as means over directions and each element's atoms, are 3.40 for Ge, 3.26 for S and −1.44 for O. A line's dipole needn't follow from the mean Born charges, since their principal values run from 2.43 to 4.06 for Ge and from −3.05 to −0.71 for O.", "The remaining notes are on the crystal's structure and ground state.", "The crystal's relaxation moved far from the starting structure."]}, "run_times": {"this_property": ["r²SCAN+rVV10 finite-difference Γ-point phonons with their ground state (20 atoms, 36 k-points): 98 s on 16 vCPUs (AMD EPYC).", "r²SCAN DFPT permittivity and Born charges with their ground state (20 atoms, 36 k-points, further k-points of its own for the field's response): 16 s on 16 vCPUs (AMD EPYC).", "Together these used 30 vCPU-minutes."]}}